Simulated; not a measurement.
{"formula": "FrAlSe2", "space_group": "C2/c", "property": "spin–orbit splittings at the band edges", "method": {"name": "r²SCAN with spin–orbit coupling", "program": "dft", "known_error": "In our tests on 11 semiconductors with no atom heavier than tellurium, r²SCAN's split-off energies were typically 5% under the measured ones (in Carrier and Wei, arXiv:cond-mat/0403409), while its gaps are usually too narrow, and its spin splittings have had only one test against measurement (Sakano et al., arXiv:1205.3005)."}, "notes": ["The bands, and so the gap, were made self-consistent with spin–orbit coupling, with no atom moved.", "The crystal has an inversion, which with time reversal keeps every level twofold, so no band's spins are split.", "Coordinates of k are in the reciprocal axes of the conventional cell.", "The remaining notes are on the crystal's structure and ground state.", "Nearly all the compounds of Fr from which the hull is built are copies of like elements' compounds, so a missing competing phase is likelier than usual.", "The gap in r²SCAN+rVV10 is typically 20 to 30% too narrow, by our tests."], "structure": {"cell": {"a": 7.717, "b": 12.805, "c": 6.061, "beta": 112.93}, "sites": [["Fr", "4e", 0, 0.1441, 0.25], ["Al", "4e", 0, 0.502, 0.25], ["Se", "8f", 0.1834, 0.3973, 0.0943]], "relaxed_in": "r²SCAN+rVV10", "starting_structure": "a guess, made by putting other elements into another crystal's structure, with its cell estimated from like compounds, by learned potentials and a fit to DFT's volumes"}, "values": {"r²SCAN_gap_without_the_coupling_eV": 3.26, "r²SCAN_gap_with_the_coupling_eV": 3.26, "valence_top_at": "near k = (0, 0.58, 0)", "conduction_bottom_at": "Γ", "valence_spin_splitting_meV": 0, "valence_spin_splitting_coefficient_α_eV_Å": 0, "conduction_spin_splitting_meV": 0, "conduction_spin_splitting_coefficient_α_eV_Å": 0}, "ground_state": {"method": "r²SCAN+rVV10", "program": "dft", "energy_above_hull_meV_per_atom": 0, "magnetic_order": "none"}, "notes_on_the_results": {"notes": ["Without the coupling, neither edge is a threefold level that lies clear of the other bands, so no split-off energy is given."]}, "run_times": {"this_property": ["r²SCAN single point, 2 runs (8 atoms): 10 s (36 k-points) and 24 s (150 k-points) on 4 vCPUs (Intel Xeon).", "r²SCAN single point with band energies, 2 runs (8 atoms, 36 k-points): 11 s (bands at 14 k-points) and 23 s (bands at 65 k-points) on 4 vCPUs (Intel Xeon).", "r²SCAN+SOC single point with band energies (8 atoms, 36 k-points, with a search for the band edges over many further k-points): 2.8 min on 16 vCPUs (Intel Xeon).", "Together these used 49 vCPU-minutes."]}}